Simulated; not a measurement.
{"formula": "ZrGeTe4", "space_group": "Cmc2_1", "property": "the band gap in LAK, TASK, mTASK or HLE17, semilocal stand-ins for a hybrid", "method": {"name": "a meta-GGA made for gaps, starting from the crystal as relaxed in r²SCAN+rVV10", "program": "VASP 6.6.1", "settings": {"functional": "LAK"}, "run_in": "LAK", "in_general": "Each meta-GGA is self-consistent on the ground state's structure and magnetic order, without spin–orbit coupling. Against measured gaps, our mean signed errors for s–p semiconductors and for insulators over 4.5 eV were: TASK +0.1 and −0.5 eV, mTASK +0.4 and +0.5, LAK −0.2 and −2.4, HLE17 −0.3 and −1.7, and r²SCAN −0.6 and −2.5. All were low for oxides with empty d shells, and TASK averaged −0.7 in oxides and fluorides. VASP gives the levels, and our own scripts find the band edges. Any check in GPAW calls Libxc through a wrapper of our own for LAK and HLE17, and makes some of its PAW files afresh."}, "structure": {"cell": {"a": 4.007, "b": 16.194, "c": 11.078}, "sites": [["Zr", "4a", 0, 0.1529, 0], ["Ge", "4a", 0, 0.2716, 0.1911], ["Te", "4a", 0, 0.1208, 0.7264], ["Te", "4a", 0, 0.2217, 0.4233], ["Te", "4a", 0, 0.3994, 0.6859], ["Te", "4a", 0, 0.4815, 0.4698]], "relaxed_in": "r²SCAN+rVV10", "starting_structure": "a measured one from the Crystallography Open Database"}, "values": {"band_gap_in_LAK_in_eV": 0.52, "excess_of_the_least_direct_gap_over_the_band_gap_in_LAK_in_eV": 0.11}, "notes_on_the_results": {"notes": ["Band gap in LAK, by VASP, on the structure that r²SCAN+rVV10 gave: 0.52 eV, indirect, from the zone-boundary point k = (0, 1, 0) to the zone-boundary point k = (0, 0, 0.5). The least direct gap is 0.63 eV, at the zone-boundary point k = (0, 1, 0). Here k is in the reciprocal axes of the conventional cell.", "Band gap in r²SCAN+rVV10 itself, by our DFT code in the ground state: 0.46 eV, indirect, from the zone-boundary point k = (0, 1, 0) to the zone-boundary point k = (0, 0, 0.5)."]}, "run_times": {"this_calculation": ["VASP, LAK ground state and band-edge search (12 atoms, 81 k-points): 9.4 min on 16 vCPUs (Intel Xeon)."]}}